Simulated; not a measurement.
{"formula": "Rb2MgSnF6", "space_group": "Fm-3m", "property": "electric field gradients and quadrupole couplings", "method": {"name": "r²SCAN", "program": "dft", "known_error": "In our tests on 74 crystals, 83 quadrupole couplings of various elements lay typically 10% from the measured ones, and within 25% four times in five, though small ones can be far off."}, "notes": ["The gradients are for atoms at rest. Vzz is the tensor's principal value of largest size.", "Spin–orbit coupling is left out, which can move the gradients at and beside Sn. In our tests it moved some heavy elements' by next to nothing, and Bi's in Bi₂Se₃ by over half.", "The remaining notes are on the crystal's structure and ground state.", "The gap of a halide in r²SCAN is typically 25 to 35% too narrow, by our tests."], "structure": {"cell": {"a": 8.716}, "sites": [["Rb", "8c", 0.25, 0.25, 0.25], ["Mg", "4a", 0, 0, 0], ["Sn", "4b", 0.5, 0.5, 0.5], ["F", "24e", 0.229, 0, 0]], "relaxed_in": "r²SCAN", "starting_structure": "a calculated one from the Alexandria database"}, "values": {"sites": {"Rb": {"Vzz_1e21_V_per_m2": 0.0}, "Mg": {"Vzz_1e21_V_per_m2": 0.0}, "Sn": {"Vzz_1e21_V_per_m2": 0.0}, "F": {"Vzz_1e21_V_per_m2": 4.34, "asymmetry": 0.0, "Vzz_axis": "along ⟨100⟩ (towards a neighbouring Mg)"}}}, "ground_state": {"method": "r²SCAN", "program": "dft", "energy_above_hull_meV_per_atom": 78, "magnetic_order": "none"}, "notes_on_the_results": {"notes": ["Among the atoms of F, Vzz lies along 3 different directions.", "By Löwdin's projections, F's p orbital along the axis of Vzz holds 1.87 electrons, and the two across it 1.95 each on average. These counts move charge from anions to cations, so they compare only between sites with like neighbours, and to about 0.03 electron. In our tests an imbalance of under 0.2 electron followed the gradient poorly."]}, "run_times": {"this_property": ["r²SCAN single point with electric field gradients (10 atoms, 6×6×6 k-mesh): 9 s on 4 vCPUs (Intel Xeon).", "r²SCAN single point (10 atoms, 6×6×6 k-mesh): 8 s on 4 vCPUs (Intel Xeon).", "Together these used 68 vCPU-seconds."]}}